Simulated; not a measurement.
{"formula": "MgB2", "space_group": "P6/mmm", "property": "the elastic constants, and the bulk, shear and Young's moduli, in HSE06", "method": {"name": "small strains in HSE06, starting from the crystal as relaxed in HSE06", "program": "dft", "run_in": "HSE06", "as_run": ["The DFT code strained the relaxed crystal in HSE06. Its stresses are corrected for a coarse k-mesh by runs of r²SCAN. r²SCAN has next to no gap there, so that correction is rough."], "in_general": "The crystal is relaxed in HSE06, with D3 dispersion if its ground state is in HSE06+D3 or has layers, chains or molecules, and strained slightly along each independent direction, in its magnetic order. Each cell's atoms are relaxed on a coarse k-mesh, and r²SCAN's change of stress on a fine one corrects for that, except in magnetic, correlated or nearly gapless insulators. The moduli are Hill's means at 0 K. The DFT code relaxes the crystal and each strained cell's atoms, and gives the stresses. Our own scripts combine them and fit the constants."}, "caution": "Some of these results are doubtful; see the notes after them.", "values": {"bulk_modulus_in_HSE06_in_GPa": 154, "shear_modulus_in_HSE06_in_GPa": 127, "Young's_modulus_in_HSE06_in_GPa": 298}, "structure": {"cell": {"a": 3.072, "c": 3.494}, "sites": [["Mg", "1a", 0, 0, 0], ["B", "2d", "1/3", "2/3", 0.5]], "relaxed_in": "HSE06", "starting_structure": "a measured one from the Crystallography Open Database"}, "notes_on_the_results": {"notes": ["The DFT code strained the relaxed crystal in HSE06. Its stresses are corrected for a coarse k-mesh by runs of r²SCAN. r²SCAN has next to no gap there, so that correction is rough.", "Elastic constants in GPa (atoms relaxed under strains of about 2%, x along a and y in the plane of a and b): C₁₁ = 441, C₁₂ = 61.7, C₁₃ = 32.6, C₃₃ = 284, C₄₄ = 76.9.", "A polycrystal, by Hill's mean: bulk modulus 154 GPa, shear modulus 127 GPa, Young's modulus 298 GPa, Poisson's ratio 0.18.", "With 1,210 k-points on the coarse mesh in place of 900, the bulk and shear moduli are 153 and 124 GPa, and single strains' stiffnesses move by up to 12%.", "Held at the hybrid's lattice and not its own, and with its atoms relaxed, r²SCAN gives a bulk modulus of 154 GPa and a shear modulus of 130 GPa."], "on_the_method": {"caveats": ["With 1,210 k-points on the coarse mesh in place of 900, the bulk and shear moduli are 153 and 124 GPa, and single strains' stiffnesses move by up to 12%."]}}, "run_times": {"this_calculation": ["r²SCAN relaxation in a fixed cell for the elastic constants, 5 runs (3 atoms, 12,096 k-points): from 3 s (1 step) to 25 s (5 steps) on 16 vCPUs (Intel Xeon), summing to 63 s.", "HSE06 relaxation in a fixed cell for the elastic constants, 4 runs (3 atoms, 900 k-points): from 6 s (1 step) to 3.6 min (6 steps) on 16 vCPUs, summing to 5.5 min.", "r²SCAN single point for the elastic constants, 10 runs (3 atoms): from 1 s (900 k-points) to 13 s (12,096 k-points) on 4 vCPUs (Intel Xeon), summing to 39 s.", "r²SCAN single point for the elastic constants, 2 runs (3 atoms, 12,096 k-points): 14 to 15 s each on 16 vCPUs (Intel Xeon).", "HSE06 single point for the elastic constants, 4 runs (3 atoms, 1,210 k-points): 15 to 65 s each on 16 vCPUs, summing to 2.3 min.", "Together these used 2.5 vCPU-hours."]}}